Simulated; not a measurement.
{"formula": "V3CrIn2C2", "space_group": "P3m1", "property": "altermagnetism and spin splitting", "method": {"name": "r²SCAN", "program": "dft", "known_error": "Its classing of a given order agreed with a second analysis for all 137 antiferromagnets in our tests, so it is as sure as the calculated order and structure."}, "notes": ["The remaining notes are on the crystal's structure and ground state.", "r²SCAN puts the magnetic metals Cr, Fe and Co too low in energy beside many of their compounds, so one that has been made can seem unstable, most of all where that element is among its competing phases.", "r²SCAN can give a metal moments that are too large, or that the real one lacks, and can choose the wrong order."], "caution": "The crystal's structure or ground state is in some doubt; see the notes after the results.", "structure": {"cell": {"a": 3.038, "c": 13.421}, "sites": [["V", "1a", 0, 0, 0], ["V", "1a", 0, 0, 0.3467], ["V", "1b", "1/3", "2/3", 0.5007], ["Cr", "1b", "1/3", "2/3", 0.8499], ["In", "1a", 0, 0, 0.6748], ["In", "1b", "1/3", "2/3", 0.1736], ["C", "1c", "2/3", "1/3", 0.424], ["C", "1c", "2/3", "1/3", 0.9203]], "relaxed_in": "r²SCAN", "starting_structure": "a calculated one from the Open Quantum Materials Database"}, "values": {"is_altermagnet": false, "largest_spin_moment_within_a_sphere_μB": 1.89}, "ground_state": {"method": "r²SCAN", "program": "dft", "energy_above_hull_meV_per_atom": 65, "magnetic_order": "antiferromagnetic", "kind_of_order_is_decided_in_this_method": false}, "notes_on_the_results": {"notes": ["In the calculated order, spins are opposed in all of the Cr–V1 pairs at 2.67 Å and in none of the Cr–Cr pairs at 3.04 Å. An element's sites are numbered as they come in the structure. The real crystal's pattern can be another.", "It isn't an altermagnet, since a translation takes one spin's atoms to the other's, which makes the two spins' bands the same at every k-point. None of the orders that were searched is one.", "The remaining notes are on the crystal's structure and ground state.", "The magnetic order is undecided, since the lowest states are too close to rank with confidence."]}}